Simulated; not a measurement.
{"formula": "Cr2MnCo", "space_group": "Pmmm", "property": "optical response and colour of a metal", "method": {"name": "r²SCAN", "program": "dft", "known_error": "In our tests on 21 metals, its reflectance near 633 nm missed the measured one by 4 percentage points in the median, but by 19 to 28 in copper, TiN and AuAl₂, and in an earlier test by 38 in VN."}, "notes": ["The spectrum is that of independent particles, without local fields or spin–orbit coupling. The free electrons' damping isn't calculated, but taken as 0.1 eV. The transitions between bands are smeared by 0.1 eV, and their lifetimes, which would smooth peaks and dips, are left out.", "A reflectance is a flat surface's at normal incidence, and the colour is that of its mirror reflection in daylight. They and ε are means over polarisations. The film is free-standing and has that mean ε, and the sunlight is AM1.5G. The sphere is far smaller than the wavelength, and a value for a range is a mean over photon energy.", "These are the figures of the magnetic order that is given, and can change much with that order. The plasma energy and colour can be far off if the moments are false.", "The lowest plasmon is taken as the first energy at which ε₁ rises through zero with an ε₂ under 2, or under 5 if that zero is sharp. The strongest peak of energy loss can lie far higher. Over 8 eV ε₁ often grazes zero, so the plasmon can be many eV wide, and another zero could have counted. Its energy hasn't been tested against measurement.", "The remaining notes are on the crystal's structure and ground state.", "r²SCAN puts the magnetic metals Cr, Fe and Co too low in energy beside many of their compounds, so one that has been made can seem unstable, most of all where that element is among its competing phases.", "r²SCAN can give a metal moments that are too large, or that the real one lacks, and can choose the wrong order.", "r²SCAN's large moments on Cr made several metals' volumes over 5% too large in our tests."], "values": {"unscreened_plasma_energy_of_free_electrons_eV": 2.95, "least_unscreened_plasma_energy_over_polarisations_eV": 2.61, "polarisation_of_plasmon_and_onset": "along c", "lowest_plasmon_eV": 15.61, "interband_onset_eV": null, "reflectance_percent": {"450 nm": 56, "550 nm": 53, "633 nm": 53, "650 nm": 53}, "permittivity_at_633_nm": {"ε1": 12, "ε2": 25}, "interband_ε2": {"0.5 eV": 49, "0.75 eV": 31, "1 eV": 21, "1.25 eV": 18, "1.5 eV": 22, "2 eV": 25, "3 eV": 27, "5 eV": 9.3}, "colour_CIELAB": {"L*": 78, "a*": 0, "b*": -3, "C*": 3}, "sunlight_absorbed_by_an_opaque_piece_percent": 46, "daylight_through_a_10_nm_film_percent": 16, "width_of_hyperbolic_range_eV": 0.0, "absorption_of_a_small_sphere_in_water_um2_per_um3": {"400 to 700 nm": 8.1, "700 to 1350 nm": 3.7}, "mean_interband_ε2_from_800_to_2500_nm": 26}, "structure": {"cell": {"a": 2.958, "b": 4.056, "c": 4.12}, "sites": [["Cr", "1a", 0, 0, 0], ["Cr", "1f", 0.5, 0.5, 0], ["Mn", "1d", 0.5, 0, 0.5], ["Co", "1g", 0, 0.5, 0.5]], "relaxed_in": "r²SCAN", "starting_structure": "a calculated one from the Alexandria database"}, "ground_state": {"method": "r²SCAN", "program": "dft", "energy_above_hull_meV_per_atom": 83, "magnetic_order": "ferrimagnetic"}, "notes_on_the_results": {"notes": ["The free electrons' plasma energy is 2.95 eV (3.1 along a, 2.6 along b and 3.1 along c). The plasmon is given for light polarised along c, where the crystal conducts best. That polarisation's ε₁ first rises through zero at 0.77 eV, but with an ε₂ of 32 that is too damped to count as a plasmon. The lowest zero that is sharp, or has little loss, is the plasmon at 15.61 eV.", "Up to 8 eV, the mean ε₂ of the transitions between bands has a local peak of 28 at 2.6 eV. For light polarised along c, the ε₂ of the transitions between bands is already over 1 at 0.3 eV, the lowest energy that is looked at, so no onset is given. A clear window, in which it stays under 1 just above the plasmon, is looked for only where the plasmon lies under 5 eV.", "At 633 nm, depending on the polarisation, it reflects 54% along a, 52% along b and 52% along c, a contrast of 2 points.", "The absorption of a small sphere of it in water has no strong, clear peak between 0.5 and 5 eV, but rises to 46 μm² per μm³ by 5 eV. The sphere's plasmon needs ε₁ near −3.5 and a small ε₂.", "From 0.32 eV to 0.86 eV, ε₁ is negative for one polarisation and positive for another, and that is the widest of several such stretches. But to count as hyperbolic it has to be larger in size than ε₂ in both, and no such range is 0.05 eV wide. Within that stretch it comes nearest at 0.44 eV, where ε is −20 + 49i along a, 16 + 68i along b and −15 + 64i along c."]}, "run_times": {"this_property": ["r²SCAN single point with independent-particle optics (4 atoms, 4,224 k-points, 2,112-point k-mesh for the optics, 70 bands, k·p interpolation between the k-points, spin-polarised): 48 s on 16 vCPUs (AMD EPYC)."]}}